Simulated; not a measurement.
{"formula": "LiAg5Br8", "space_group": "I-4", "property": "orbital make-up of the electronic states", "method": {"name": "r²SCAN+rVV10, with Löwdin's projections of the states", "program": "our DFT code", "known_error": "In our tests on 61 crystals, our DFT code and VASP agreed within 0.05 eV on a centre and 1 point on a share nine times in ten, but another choice of orbitals often changes a share by 10 to 60% of itself, and typically moves a centre by 0.1 eV, or by 0.3 for an early metal's d and 0.7 for a metal's p."}, "notes": ["Our DFT code projects the states on free atoms' orbitals, made orthogonal by Löwdin's method, and our own script averages over energy, so counts and shares are approximate.", "A shell's centre is the mean energy of the middle 80% of its filled states, over all its element's atoms, and its marks are the means around their 10% and 90% points. Its count includes its share of the bonds, so a formally empty shell has one too.", "Energies are from the Fermi level, and states are counted down to −12 eV, or −17 for Br 4p. A shell may have gaps between its marks, so its centre is a mean and needn't be a level. Weight in a distant band can pull a mark far out, and the centre too.", "Densities of states are of both spins, and are converged to about 5%, except beside narrow peaks and in dips. Those at the Fermi level are averaged over about 0.1 eV, so beside a steep edge they take in its tail.", "The rest of the states lies in shells that aren't named, such as most elements' outer s, or in no orbital, as between the atoms. Most metals' empty p shells aren't projected on, so their neighbours' counts and shares take in part of that weight.", "These states are calculated without spin–orbit coupling, which would split Br 4p."], "caution": "The crystal's structure or ground state is in some doubt; see the notes after the results.", "structure": {"cell": {"a": 9.167, "c": 8.322}, "sites": [["Li", "2a", 0, 0, 0], ["Ag", "2c", 0, 0.5, 0.25], ["Ag", "8g", 0.2268, 0.2501, 0.6301], ["Br", "8g", 0.042, 0.2271, 0.365], ["Br", "8g", 0.0403, 0.2628, 0.8952]], "relaxed_in": "r²SCAN+rVV10", "starting_structure": "a calculated one from the Alexandria database"}, "values": {"filled_shells": {"Ag 4d": {"electrons_per_atom": 9.8, "centre_eV": -2.95, "lower_mark_eV": -4.3, "upper_mark_eV": -1.2}, "Br 4p": {"electrons_per_atom": 5.5, "centre_eV": -2.57, "lower_mark_eV": -4.5, "upper_mark_eV": -0.6}}, "states_at_the_fermi_level_per_eV_per_atom": 0.6, "mean_states_per_eV_per_atom_in_ranges_from_the_fermi_level": {"−1.5 to 0 eV": 0.9, "−0.3 to 0 eV": 0.71, "0 to 0.3 eV": 0.48, "0 to 1.5 eV": 0.096}, "shares_at_the_fermi_level_percent": {"Br 4p": 64, "Ag 4d": 34, "the rest": 2}, "states_at_the_fermi_level_per_eV_per_atom_of_its_element": {"Ag 4d": 0.57, "Br 4p": 0.68}}, "ground_state": {"method": "r²SCAN+rVV10", "program": "our DFT code", "energy_above_hull_meV_per_atom": 22, "magnetic_order": "none"}, "notes_on_the_results": {"notes": ["Within 1.5 eV of the Fermi level the density of states, per eV and atom and averaged over about 0.1 eV, is highest (1.52) at the lower end of that range. Within 1.5 eV of the Fermi level it is lowest (0.000) at +1.40 eV.", "The remaining notes are on the crystal's structure and ground state.", "The ground state's Fermi level lies about 0.3 eV below a gap of about 2.1 eV, with 2 holes between them for every 14 atoms.", "By the formula's charges, there are holes on its Ag or its anions, which r²SCAN+rVV10 may spread too far. So the real crystal may have moments or a gap, as most other salts with such holes do in our calculations."]}, "run_times": {"this_property": ["Our DFT code, r²SCAN+rVV10 single point with density of states (14 atoms, 6×6×6 k-mesh, 11×11×11 k-mesh for the density of states): 1.9 min on 16 vCPUs (Intel Xeon)."]}}